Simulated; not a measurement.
{"formula": "AuSb2", "space_group": "P-3m1", "property": "Bader charges", "method": {"name": "r²SCAN+rVV10, with Bader's analysis of the density", "program": "our DFT code", "known_error": "In our tests on over 100 crystals, our DFT code's and VASP's mean charges of an element differed by 0.01 e in the median, and by about 0.3 e at most, in perchlorates, where our DFT code's match a calculation with all the electrons."}, "notes": ["A Bader charge is not an oxidation state: in a salt it's usually smaller, and in an alloy it also counts how the atoms share the space.", "Our own script averages the atoms' charges, and gives any maximum of the density on a bond between two like atoms of a non-metal or metalloid to those atoms.", "Electrons between the atoms, as in an electride, count as an atom's unless the density has a maximum there.", "The values leave out spin–orbit coupling."], "caution": "The crystal's structure or ground state is in some doubt; see the notes after the results.", "values": {"mean_charges_e": {"Au": -0.65, "Sb": 0.33}, "mean_basin_volumes_Å3": {"Au": 23.6, "Sb": 24.9}}, "structure": {"cell": {"a": 4.116, "c": 5.006}, "sites": [["Au", "1a", 0, 0, 0], ["Sb", "2d", "1/3", "2/3", 0.2942]], "relaxed_in": "r²SCAN+rVV10", "starting_structure": "a calculated one from the Alexandria database"}, "ground_state": {"method": "r²SCAN+rVV10", "program": "our DFT code", "energy_above_hull_meV_per_atom": 33, "magnetic_order": "none"}, "notes_on_the_results": {"notes": ["The remaining notes are on the crystal's structure and ground state.", "The crystal lies 33 meV per atom above another structure of this formula, a measured one (COD 9016730) in space group Pa-3."]}, "run_times": {"this_property": ["Our DFT code, r²SCAN+rVV10 single point with Bader charges (3 atoms, 3,328 k-points): 28 s on 4 vCPUs (Intel Xeon)."]}}